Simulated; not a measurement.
{"molecule": "YCl3", "what": "How yttrium trichloride ionises, takes up an electron and breaks into ions, in the gas", "formula": "Cl3Y", "about": "Each species is calculated as one molecule in vacuum, in its lowest form found. Molecules are chosen to fill series, and some have never been made.", "series": ["The ions of MCl3, in the gas", "The ions of YCl2X, in the gas", "The ions of YX3, in the gas", "The ions of YH₃₋ₙClₙ, in the gas", "The ions of YMe₃₋ₙClₙ, in the gas", "The ions of YEt₃₋ₙClₙ, in the gas", "The ions of Y(vinyl)₃₋ₙClₙ, in the gas", "The ions of Y(SiH3)₃₋ₙClₙ, in the gas", "The ions of YF₃₋ₙClₙ, in the gas", "The ions of YClₙ, in the gas", "The ions of YCl₃₋ₙBrₙ, in the gas", "The ions of YCl₃₋ₙIₙ, in the gas", "The ions of YCl₃₋ₙ(NCO)ₙ, in the gas", "The ions of YCl₃₋ₙ(NHMe)ₙ, in the gas", "The ions of YCl₃₋ₙ(NMe2)ₙ, in the gas", "The ions of YCl₃₋ₙ(OMe)ₙ, in the gas", "The ions of YCl₃₋ₙ(OEt)ₙ, in the gas", "The ions of YCl₃₋ₙ(SH)ₙ, in the gas", "The ions of YCl₃₋ₙ(SMe)ₙ, in the gas", "Ions by the loss of Cl from MCl3, in the gas", "Ions by the loss of Cl from YCl2X, in the gas", "Ions by the loss of X from YCl2X, in the gas", "Ions by the loss of X from YX3, in the gas", "Ions by the loss of Cl from YClₙ, in the gas"], "method": {"program": "PySCF 2.15.1, with density fitting. Our own code converges most of its orbitals, by direct minimisation, moves the atoms, and does some of its sums in a faster order.", "structures": "Relaxed in ωB97X-D3(BJ) and def2-TZVP (def2-SVP on C and H past 12 atoms), with core potentials beyond Kr, and with diffuse s and p functions for an anion. Differences of its forces gave the harmonic vibrations. Hirshfeld's charges and spins rest on spherical, spin-restricted Hartree–Fock atoms in their ground configurations, with fractional fillings.", "search": "A neutral's shapes, conformers and spins were searched with the learned potential OrbMol-v2, and then with DFT. Each ion was relaxed in its likely spins, first in def2-SVP, from the neutral's structure, from forms that the potential proposed and, with up to 8 atoms, from stretched and bent ones. It's the lowest form that any start reached, even if its bonds changed. Other isomers weren't searched for, and may lie lower.", "energies": "Differences of single points on those structures, with all electrons and scalar relativity (X2C), in x2c-TZVPPall with diffuse s, p and d functions (on H, x2c-TZVPall with a diffuse s). Each electronic state is the lowest found in ωB97X-D3(BJ), and the other methods start from it. Open shells are unrestricted, and so is a singlet where that was found to lower it. The main method is ωB97M-V, whose VV10 term is added after convergence, and B2GP-PLYP is a double hybrid. Each species has the spin that is lowest in ωB97M-V, unless all three other functionals put another lower. PBE0, and r²SCAN more so, tend to spread a hole or an extra electron too widely, which makes such ions too stable. An anion counts only if it holds its electron, in ωB97M-V and at its own structure, since the energy of one that doesn't depends on the basis.", "CCSD(T)": "On BHandHLYP's determinant of the same state, in x2c-QZVPPall with diffuse s to f functions (on H, x2c-TZVPPall with diffuse s and p). The empty orbitals are cut to the natural ones with fillings over about 10⁻⁴, and MP2 adds the rest. The valence is correlated, with the outer core of groups 1 to 12 and the filled d shell of groups 13 and 14. It isn't extrapolated to a complete basis.", "shared_terms": "Every method's value includes the same spin–orbit shift, from two-component X2C with Boettger's screening, in a split-valence basis, with 30% exact and 70% non-collinear Slater exchange, whose spin part is scaled where a transition metal's spin would otherwise change. In tests that scaling itself lowered a state by up to 0.14 eV (2% of an ionisation energy), and which states had it isn't recorded. The shift can also miss much of a degenerate level's lowering, which matters most in small radicals of heavy metals. Adiabatic values and thresholds are for 0 K, with the same unscaled zero-point energies. Vertical ones have none. An affinity is positive where the anion lies below the neutral.", "neutrals_whose_search_was_refined_in_PBE0-D3(BJ)_in_dft": ["YCl3", "YCl2"]}, "checks_against_measurements": ["On 24 measured vertical ionisation energies of transition metals' compounds (d⁰ and d¹⁰ halides and oxides, metallocenes and two carbonyls), ωB97M-V is off by a mean of 0.22 eV (2.3%), which passes the limit of 5% that was set beforehand, as do its trends. It had no case like this one, so this counts as unchecked.", "On 23 measured adiabatic ionisation energies of transition metals' compounds (small oxides, carbonyls, Cp compounds and three monofluorides), ωB97M-V is off by a mean of 0.22 eV (2.9%), which passes the limit of 5% that was set beforehand, as do its trends. It had no case like this one, so this counts as unchecked.", "On 36 measured adiabatic electron affinities of transition metals' compounds (mostly oxides and carbonyls, with only two halides), ωB97M-V is off by a mean of 0.20 eV (9.8%), which passes the limit of 12% that was set beforehand, as do its trends. It had no case like this one, so this counts as unchecked.", "On 14 measured vertical detachment energies (two thirds of them of metal halides' closed-shell anions), ωB97M-V is off by a mean of 0.13 eV (2.7%), but that is too few to judge. It gave no value for 1 more. Its mean signed error is -2.0%, and its largest is 0.22 eV. Its differences between related molecules are 17% off, and 5 of the 5 that are clearly not zero have the right sign. The other methods' mean errors are PBE0-D3(BJ) 11.1% on 14, r²SCAN-D4 15.0% on 14, B2GP-PLYP-D3(BJ) 5.4% on 14, CCSD(T) 1.2% on 14.", "On 16 measured thresholds of dissociative ionisation (of halomethanes, three hydrides and three carbonyls), ωB97M-V is off by a mean of 0.25 eV (2.1%), which passes the limit of 3% that was set beforehand, as do its trends. It had no case like this one, so this counts as unchecked.", "Vertical affinities and the other thresholds have no check of their own."], "check_of_the_search": "120 of these molecules, of up to 25 atoms, were drawn at random and calculated again from other starts, with twice the search. Of 63 main-group ones, 59 kept their ionisation energies and adiabatic affinity within 0.05 eV (about 0.5% of an ionisation energy), and in 1 a value changed by over 0.2 eV or only one search found the ion. Of 57 with a transition metal, 54 kept their ionisation energies and adiabatic affinity within 0.05 eV (about 0.5% of an ionisation energy), and in none a value changed by over 0.2 eV or only one search found the ion.", "check_in_a_second_code": "Psi4 1.11 repeated ωB97M-V's single points for 56 small molecules drawn at random, from its own first guess and with no search for the electronic state. Of 99 adiabatic ionisation energies and affinities, 88 agree within 0.02 eV (about 0.2% of an ionisation energy, or 1% of an affinity), and 9 differ by over 0.1 eV. In 8 of those Psi4's total energies are the higher, as they would be if it stopped in a higher state. The median difference is 0.3 meV. ", "ionisation": {"vertical_ionisation_energy": {"eV": {"ωB97M-V": 11.57, "PBE0-D3(BJ)": 10.98, "r²SCAN-D4": 10.68, "B2GP-PLYP-D3(BJ)": 11.35, "CCSD(T)": 11.66}, "agreement": "They agree on its sign, and span 0.98 eV (8% of ωB97M-V's).", "of_which_eV": {"spin–orbit": 0.0}}, "adiabatic_ionisation_energy": {"eV": {"ωB97M-V": 10.6, "PBE0-D3(BJ)": 10.4, "r²SCAN-D4": 10.32, "B2GP-PLYP-D3(BJ)": 10.6, "CCSD(T)": 10.72}, "agreement": "They agree on its sign, and span 0.40 eV (4% of ωB97M-V's).", "of_which_eV": {"zero-point": 0.0, "spin–orbit": 0.0}}, "the_ion's_relaxation_from_the_neutral's_structure_in_ωB97M-V_eV": -0.98, "the_orbital_that_is_emptied_in_ωB97M-V": {"percent_on": {"Cl 3p": 100}, "rms_radius_Å": 2.6, "without_that_electron_it_is_a": "doublet"}}, "attachment": {"vertical_electron_affinity": {"eV": {"ωB97M-V": 1.32, "PBE0-D3(BJ)": 1.46, "r²SCAN-D4": 1.5, "B2GP-PLYP-D3(BJ)": 1.4, "CCSD(T)": 1.4}, "agreement": "They agree on its sign, and span 0.18 eV (14% of ωB97M-V's).", "of_which_eV": {"spin–orbit": 0.0}}, "adiabatic_electron_affinity": {"eV": {"ωB97M-V": 1.45, "PBE0-D3(BJ)": 1.54, "r²SCAN-D4": 1.59, "B2GP-PLYP-D3(BJ)": 1.52, "CCSD(T)": 1.55}, "agreement": "They agree on its sign, and span 0.14 eV (10% of ωB97M-V's).", "of_which_eV": {"zero-point": 0.01, "spin–orbit": 0.0}}, "anion's_vertical_detachment_energy": {"eV": {"ωB97M-V": 1.61, "PBE0-D3(BJ)": 1.72, "r²SCAN-D4": 1.72, "B2GP-PLYP-D3(BJ)": 1.68, "CCSD(T)": 1.71}, "agreement": "They agree on its sign, and span 0.11 eV (7% of ωB97M-V's).", "of_which_eV": {"spin–orbit": 0.0}}, "the_ion's_relaxation_from_the_neutral's_structure_in_ωB97M-V_eV": -0.12, "the_extra_electron's_orbital_in_the_relaxed_anion_in_ωB97M-V": {"percent_on": {"Y 5s": 43, "Y 4d": 36, "beyond the free atoms' filled and partly filled shells": 19}, "rms_radius_Å": 2.1, "without_that_electron_it_is_a": "singlet"}}, "breaking": {"a_threshold_is": "The least energy that an electron has to bring, for two parts at rest in their lowest forms. An ion can appear later than that, since no barrier or rate of breaking is calculated, and attachment happens only at the molecule's resonances, which aren't calculated either. A negative threshold means that the step gives out energy. To break a bond into neutrals or an ion pair, an electron usually has to excite the molecule first, which can take several eV more than the energy given. Only the breaks that are listed were calculated, and another, such as one within a ligand or the loss of H2 or HX, may need less.", "breaks": [{"parts": [{"species": "YCl2", "name": "yttrium dichloride", "spins": {"YCl2": "doublet", "YCl2⁺": "singlet", "YCl2⁻": "singlet"}, "in_ωB97M-V_eV": {"adiabatic ionisation energy": 6.56, "adiabatic electron affinity": 1.59}}, {"species": "Cl", "name": "chlorine atom", "spins": {"Cl": "doublet", "Cl⁺": "triplet", "Cl⁻": "singlet"}, "in_ωB97M-V_eV": {"adiabatic ionisation energy": 12.99, "adiabatic electron affinity": 3.59}}], "thresholds": [{"bond dissociation energy at 0 K": "YCl3 → YCl2 + Cl", "eV": {"ωB97M-V": 5.35, "PBE0-D3(BJ)": 5.24, "r²SCAN-D4": 5.32, "B2GP-PLYP-D3(BJ)": 5.23, "CCSD(T)": 5.3}, "agreement": "They agree on its sign, and span 0.12 eV (2% of ωB97M-V's).", "of_which_eV": {"zero-point": -0.03, "spin–orbit": -0.04}}, {"dissociative ionisation": "e⁻ + YCl3 → YCl2⁺ + Cl + 2 e⁻", "eV": {"ωB97M-V": 11.91, "PBE0-D3(BJ)": 11.81, "r²SCAN-D4": 11.84, "B2GP-PLYP-D3(BJ)": 11.86, "CCSD(T)": 11.94}, "agreement": "They agree on its sign, and span 0.13 eV (1% of ωB97M-V's).", "of_which_eV": {"zero-point": -0.02, "spin–orbit": -0.04}, "dissociation_energy_of_YCl3⁺_into_these_in_ωB97M-V_eV": 1.3}, {"dissociative ionisation": "e⁻ + YCl3 → YCl2 + Cl⁺ + 2 e⁻", "eV": {"ωB97M-V": 18.33, "PBE0-D3(BJ)": 18.21, "r²SCAN-D4": 18.35, "B2GP-PLYP-D3(BJ)": 18.12, "CCSD(T)": 18.2}, "agreement": "They agree on its sign, and span 0.23 eV (1% of ωB97M-V's).", "of_which_eV": {"zero-point": -0.03, "spin–orbit": -0.01}, "dissociation_energy_of_YCl3⁺_into_these_in_ωB97M-V_eV": 7.73}, {"dissociative attachment": "e⁻ + YCl3 → YCl2⁻ + Cl", "eV": {"ωB97M-V": 3.76, "PBE0-D3(BJ)": 3.88, "r²SCAN-D4": 4.13, "B2GP-PLYP-D3(BJ)": 3.71, "CCSD(T)": 3.66}, "agreement": "They agree on its sign, and span 0.47 eV (12% of ωB97M-V's).", "of_which_eV": {"zero-point": -0.04, "spin–orbit": -0.04}, "dissociation_energy_of_YCl3⁻_into_these_in_ωB97M-V_eV": 5.21}, {"dissociative attachment": "e⁻ + YCl3 → YCl2 + Cl⁻", "eV": {"ωB97M-V": 1.76, "PBE0-D3(BJ)": 1.72, "r²SCAN-D4": 1.75, "B2GP-PLYP-D3(BJ)": 1.72, "CCSD(T)": 1.78}, "agreement": "They agree on its sign, and span 0.06 eV (3% of ωB97M-V's).", "of_which_eV": {"zero-point": -0.03, "spin–orbit": 0.0}, "dissociation_energy_of_YCl3⁻_into_these_in_ωB97M-V_eV": 3.21}, {"ion pair": "e⁻ + YCl3 → YCl2⁺ + Cl⁻ + e⁻", "eV": {"ωB97M-V": 8.32, "PBE0-D3(BJ)": 8.29, "r²SCAN-D4": 8.27, "B2GP-PLYP-D3(BJ)": 8.35, "CCSD(T)": 8.42}, "agreement": "They agree on its sign, and span 0.15 eV (2% of ωB97M-V's).", "of_which_eV": {"zero-point": -0.02, "spin–orbit": 0.0}}]}], "notes": ["In ωB97M-V the lowest dissociative ionisation here is e⁻ + YCl3 → YCl2⁺ + Cl + 2 e⁻, at 11.91 eV. It's the lowest in the other methods too.", "In ωB97M-V the lowest dissociative attachment here is e⁻ + YCl3 → YCl2 + Cl⁻, at 1.76 eV. It's the lowest in the other methods too."]}, "structures": [{"species": "YCl3", "spin": "singlet", "in_ωB97X-D3(BJ)": {"parts": [{"part": "Y", "count": 1, "Hirshfeld_charge_e": 0.87}, {"part": "Cl", "count": 3, "distances_Å": {"Y–Cl": 2.433}, "Hirshfeld_charge_e": -0.29}], "angles_degrees": {"Cl–Y–Cl": [120]}, "zero_point_energy_eV": 0.083, "harmonic_wavenumbers_cm⁻¹": "43 78 80 339 397 397", "atoms_Å": "Y 0.000 0.000 0.000; Cl -0.497 -0.156 -2.376; Cl 1.726 1.525 0.783; Cl -1.231 -1.364 1.594"}}, {"species": "YCl3⁺", "spin": "doublet", "⟨S²⟩_in_ωB97M-V": 0.76, "starts_relaxed": {"by the learned potential": 18, "by DFT": 7}, "in_ωB97X-D3(BJ)": {"parts": [{"part": "Y", "count": 1, "Hirshfeld_charge_e": 1.11, "Hirshfeld_spin": 0.0}, {"part": "Cl", "count": 2, "distances_Å": {"Y–Cl": 2.497}, "Hirshfeld_charge_e": 0.03, "Hirshfeld_spin": 0.5}, {"part": "Cl", "count": 1, "distances_Å": {"Y–Cl": 2.345}, "Hirshfeld_charge_e": -0.17, "Hirshfeld_spin": 0.0}], "angles_degrees": {"Cl–Y–Cl": [64, 115, 116]}, "zero_point_energy_eV": 0.088, "harmonic_wavenumbers_cm⁻¹": "65 66 213 263 369 437", "atoms_Å": "Y 0.000 0.000 0.000; Cl -0.497 1.219 -2.122; Cl 0.846 2.345 -0.150; Cl -1.836 -0.324 1.422"}}, {"species": "YCl3⁻", "spin": "doublet", "⟨S²⟩_in_ωB97M-V": 0.75, "starts_relaxed": {"by the learned potential": 18, "by DFT": 7}, "in_ωB97X-D3(BJ)": {"parts": [{"part": "Y", "count": 1, "Hirshfeld_charge_e": 0.19, "Hirshfeld_spin": 0.94}, {"part": "Cl", "count": 3, "distances_Å": {"Y–Cl": 2.507}, "Hirshfeld_charge_e": -0.4, "Hirshfeld_spin": 0.02}], "angles_degrees": {"Cl–Y–Cl": [115]}, "zero_point_energy_eV": 0.072, "harmonic_wavenumbers_cm⁻¹": "59 74 76 294 327 328", "atoms_Å": "Y 0.000 0.000 0.000; Cl -1.034 0.429 -2.243; Cl 1.418 1.876 0.871; Cl -1.551 -1.030 1.680"}}], "run_times": ["ωB97X-D3(BJ) relaxations of a neutral species, with its vibrations, and its single points in four functionals and with spin–orbit coupling, and its ions at that structure, its Hartree–Fock orbitals and its dipole in small fields, in PySCF, 3 runs (1 to 4 atoms): 20 to 371 s each on 4 vCPUs (AMD EPYC).", "CCSD(T) in a quadruple-zeta basis, in PySCF, 9 runs (3 to 4 atoms): 49 to 874 s each on 8 vCPUs (AMD EPYC).", "search over the ions' shapes, conformers and spins, with the learned potential OrbMol-v2, 2 runs (3 to 4 atoms): 22 s each on 4 vCPUs (AMD EPYC).", "ωB97X-D3(BJ) relaxations of a cation, with its vibrations, and its single points in four functionals and with spin–orbit coupling, in PySCF, 3 runs (1 to 4 atoms): 14 to 342 s each on 4 vCPUs (AMD EPYC).", "ωB97X-D3(BJ) relaxations of an anion, with its vibrations, and its single points in four functionals and with spin–orbit coupling, in PySCF, 3 runs (1 to 4 atoms): 13 to 439 s each on 4 vCPUs (AMD EPYC).", "CCSD(T) in a quadruple-zeta basis, in PySCF, 3 runs (1 atoms): 6 to 10 s each on 4 vCPUs (AMD EPYC)."]}